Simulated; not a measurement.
{"what": "The passage of one Pb atom through monolayer 1T-HfSe₂ with no defect.", "series": ["Metals through monolayer 1T-HfSe₂ with no defect (the metal changes)", "Pb through openings in monolayer 1T-HfSe₂ (the opening changes)", "Pb through sheets with no defect (the sheet changes)"], "method": "Plane-wave PAW DFT in our DFT code, with a smooth cutoff about 450 eV, Gaussian smearing of 0.01 eV, a dipole correction and a search for lower electronic states at each minimum and top. Structures, and every value that names no other method, are from r²SCAN+rVV10 on Γ alone, at its own lattice constant. The values of HSE06+rVV10, rev-vdW-DF2, RPBE are single points at those structures, and not their own minima or saddles. HSE06's rVV10 has our DFT code's own fitted damping. RPBE has no dispersion. Each value under energies includes the change that r²SCAN+rVV10 gave on a Γ-centred 3×3 k-mesh. The periodic cell is neutral, with one guest, and the sheet free-standing, with no substrate, metal film or field. Energies are static, with no zero-point or thermal terms, and with collinear spin and no spin–orbit coupling.", "search": "The learned potential PET-MAD-S 1.6 proposed the structures: it dropped the atom on up to ten spots of each face (or of one, where they're alike) and put it at 16 random places in the sheet, all within 2.5 Å of the cell's middle, and relaxed 4 ways through, of which 1 had its minima relaxed in DFT. The minima and tops given here were then relaxed in r²SCAN+rVV10, with every atom free and the cell fixed, the tops by a climbing elastic band. The atom was also dropped on any of the usual sites that those lacked in r²SCAN+rVV10 itself. The path is the lowest over all those hops, which may be joined through copies by symmetry. Hops that looked far lower than the highest weren't climbed. No path was tried on which the atom stays behind in place of one of the sheet's, so a lower route may exist.", "lab_check": "The barriers are unchecked, as we found no measured one for a metal's passage through a known opening. Against related measurements, mostly on supported sheets or bulk crystals, r²SCAN+rVV10 missed two of our marks. Taking a top under the free atom's energy plus 0.3 eV as passable, it gave 4 of 5 reported outcomes (3 of them inferred with DFT's help), but not the only one that was blocked, Au at bilayer silica. For K on graphene it gave a binding 46% (0.46 eV) stronger, and a height just over 7% lower, than those on graphite, against marks of 25% and 7%. It met our marks on 6 bond lengths in graphene's holes (1.2% off on average; 4 are EXAFS fits of N-doped carbon powders) and on adatoms' sites and magnetism (5 of 6 right, but not Co's site).", "known_errors": "The search can miss a lower path or minimum. A second one, with other random starts and twice the effort, moved 5 of 58 random cases' barriers by over 0.1 eV: one down by 0.4 eV (53%), and four up by 8 to 14%. Another learned potential led DFT to a barrier over 0.1 eV lower in 2 of 27 (by 4 to 5%), and to such a deeper minimum in 1 of 28 (by 7% of its binding). Cells about twice as large moved 10 barriers by 0.05 eV on average (1.5% of their mean, but 45% of the smallest), and their binding energies by up to 7%, though the cases that depend most on the k-mesh weren't among them. In 4 cases VASP, on the same structures, differed by up to 0.02 eV in the barrier (at most 8%) and up to 0.13 eV in the binding energy (29% of that one).", "definitions": "A minimum counts if the guest has pulled none of the sheet's atoms from its place, or else only where no other was found. A landing is the lowest such one that an atom dropped from that side relaxed into, which can lie within the sheet, or at which the proposed paths stopped at over 2.1 Å from the middle on that side, if the way from there has the same top. A barrier is the path's top over that landing, so it leaves out the energy to get away again afterwards. The binding energy is the free atom's and the empty sheet's, less that of the deepest minimum that counts, which needn't lie on the path. A height is over the sheet's middle plane, as that lies about the atom. The solid metal is fcc Pb.", "doubts": ["Some of these results are doubtful; see the notes after them."], "empty_sheet": {"cell": "Hf16Se32", "unstrained_lattice_constant_A": 3.755, "faces_are_alike": true, "widest_straight_channel_radius_to_the_nuclei_A": 1.24, "cell_moment_muB": {"r²SCAN+rVV10": 0.0, "HSE06+rVV10": 0.0, "rev-vdW-DF2": 0.0, "RPBE": 0.0}, "highest_filled_and_lowest_empty_level_from_the_upper_vacuum_eV": {"r²SCAN+rVV10": [-5.88, -4.96], "HSE06+rVV10": [-6.13, -4.84]}}, "free_atom_moment_muB": {"r²SCAN+rVV10": 2.0, "HSE06+rVV10": 2.0, "rev-vdW-DF2": 2.0, "RPBE": 2.0}, "outcome": "In r²SCAN+rVV10 the cell's moment is 2 μB at the upper landing and 0 at the top, so the barrier assumes that the spin changes freely on the way.", "energies": {"barrier_from_above_eV": {"r²SCAN+rVV10": 4.09, "HSE06+rVV10": 4.0, "rev-vdW-DF2": 3.77, "RPBE": 3.84}, "binding_energy_eV": {"r²SCAN+rVV10": 1.85, "HSE06+rVV10": 1.9, "rev-vdW-DF2": 2.18, "RPBE": 1.55}, "top_over_the_free_atom_eV": {"r²SCAN+rVV10": 2.24, "HSE06+rVV10": 2.1, "rev-vdW-DF2": 1.59, "RPBE": 2.29}, "deepest_minimum_over_the_solid_metal_eV": {"r²SCAN+rVV10": 1.25}, "top_over_the_solid_metal_eV": {"r²SCAN+rVV10": 5.34}}, "agreement": {"barrier_from_above": "The 4 functionals span 0.32 eV (8% of r²SCAN+rVV10's value), and agree on the sign.", "binding_energy": "The 4 functionals span 0.63 eV (34% of r²SCAN+rVV10's value), and agree on the sign.", "top_over_the_free_atom": "The 4 functionals span 0.70 eV (31% of r²SCAN+rVV10's value), and agree on the sign."}, "rates": {"about": "log₁₀ of the passages a second of an atom at the upper landing, by Arrhenius's law with an assumed, and not calculated, attempt frequency of 10¹³ per second. It leaves out getting away on the far side, and the atom's leaving by easier ways.", "at_100_C": {"r²SCAN+rVV10": -42.2, "HSE06+rVV10": -41.0, "rev-vdW-DF2": -37.9, "RPBE": -38.9, "spread_in_decades": 4.3}, "at_400_C": {"r²SCAN+rVV10": -17.6, "HSE06+rVV10": -16.9, "rev-vdW-DF2": -15.2, "RPBE": -15.7, "spread_in_decades": 2.4}}, "landing_from_above": {"height_A": 3.37, "nearest_neighbours_A": {"Se": [2.79, 2.79, 2.8], "Hf": [3.44]}, "guest_hirshfeld_moment_muB": 0.04, "guest_bader_charge_e": 0.95, "largest_move_of_a_sheet_atom_A": 0.18, "cell_moment_muB": {"r²SCAN+rVV10": 2.0, "HSE06+rVV10": 2.0, "rev-vdW-DF2": 2.0, "RPBE": 2.0}, "about_the_moments": "On the finer k-mesh r²SCAN+rVV10 gives the cell 0.0 μB, so these moments, and the splitting of any levels, come partly from the coarser one.", "highest_filled_and_lowest_empty_level_from_the_upper_vacuum_eV": {"r²SCAN+rVV10": [-4.43, -4.36], "HSE06+rVV10": [-4.46, -4.23]}}, "top_of_the_path": {"height_A": -1.11, "nearest_neighbours_A": {"Se": [2.7], "Hf": [2.83, 2.84, 3.26]}, "guest_hirshfeld_moment_muB": 0.0, "guest_bader_charge_e": 0.23, "sheet_bonds_opened": ["Hf–Se from 2.67 to 4.16 Å", "Hf–Se from 2.67 to 5.36 Å", "Hf–Se from 2.67 to 4.24 Å"], "largest_move_of_a_sheet_atom_A": 1.69, "cell_moment_muB": {"r²SCAN+rVV10": 0.0, "HSE06+rVV10": 0.0, "rev-vdW-DF2": 0.0, "RPBE": 0.0}, "highest_filled_and_lowest_empty_level_from_the_upper_vacuum_eV": {"r²SCAN+rVV10": [-5.42, -4.93], "HSE06+rVV10": [-5.61, -4.82]}, "energy_of_bending_the_sheet_alone_eV": 4.22}, "path": {"about": "From above to below, in r²SCAN+rVV10, without the finer mesh. Energies count from the landing from above, and the images' include the smearing's entropy.", "steps": [{"minimum_eV": 0.0, "height_A": 3.37, "nearest_neighbours_A": {"Se": [2.79, 2.79, 2.8], "Hf": [3.44]}}, {"hop": "not climbed, as it looked far lower than the highest"}, {"minimum_eV": 0.19, "height_A": 3.24, "nearest_neighbours_A": {"Se": [2.77, 2.77, 2.77]}}, {"hop": "climbed", "top_eV": 3.57, "images_height_A": [3.24, 2.72, 1.95, 1.04, -0.25, -1.11, -2.14, -2.54, -3.37], "images_eV": [0.19, 2.05, 2.93, 3.56, 3.46, 3.57, 2.67, 1.8, 0.0], "images_cell_moment_muB": [2.0, 0.0, 0.0, 0.0, 0.0, 0.0, 0.0, 0.0, 2.0], "its_dips_relaxed": [{"minimum_eV": 3.45, "height_A": -0.21, "nearest_neighbours_A": {"Hf": [2.81, 2.81]}}]}, {"minimum_eV": 0.0, "height_A": -3.37, "nearest_neighbours_A": {"Se": [2.79, 2.79, 2.8], "Hf": [3.44]}}]}, "structures": {"about": "Cartesian positions in Å, from r²SCAN+rVV10, of the guest and of 24 of the sheet's atoms about its way.", "cell": [[15.019, 0.0, 0.0], [-7.51, 13.007, 0.0], [0.0, 0.0, 17.0]], "empty": ["Hf -0.94 1.63 0.00", "Se 0.94 0.54 1.56", "Se -0.94 -0.54 -1.55", "Se -0.94 3.79 1.56", "Se -2.82 2.71 -1.56", "Hf 2.82 -4.88 0.00", "Hf 0.94 -1.63 0.00", "Se 2.82 -2.71 1.55", "Se 0.94 -3.79 -1.56", "Hf 2.81 1.63 0.00", "Se 4.69 0.54 1.56", "Se 2.82 -0.54 -1.56", "Hf 0.94 4.88 0.00", "Se 2.82 3.79 1.55", "Se 0.94 2.71 -1.56", "Hf 4.69 -1.62 0.00", "Se -4.69 -2.71 1.56", "Hf -4.69 1.62 0.00", "Se -2.82 0.54 1.56", "Se -4.69 -0.54 -1.56", "Hf -0.94 -4.88 0.00", "Hf -2.82 -1.62 0.00", "Se -0.94 -2.71 1.56", "Se -2.82 -3.79 -1.55"], "landing_from_above": ["Pb 0.94 -1.63 3.26", "Hf -1.02 1.67 -0.05", "Se 0.94 0.57 1.54", "Se -0.96 -0.53 -1.61", "Se -0.94 3.78 1.56", "Se -2.87 2.72 -1.55", "Hf 2.81 -4.97 -0.03", "Hf 0.94 -1.62 -0.18", "Se 2.84 -2.72 1.54", "Se 0.94 -3.82 -1.58", "Hf 2.90 1.67 -0.05", "Se 4.67 0.53 1.58", "Se 2.83 -0.53 -1.60", "Hf 0.94 4.88 0.00", "Se 2.81 3.78 1.56", "Se 0.94 2.67 -1.54", "Hf 4.77 -1.57 -0.05", "Se -4.68 -2.70 1.56", "Hf -4.72 1.64 0.07", "Se -2.80 0.53 1.58", "Se -4.73 -0.51 -1.56", "Hf -0.93 -4.97 -0.03", "Hf -2.89 -1.57 -0.05", "Se -0.97 -2.72 1.54", "Se -2.79 -3.79 -1.54"], "top_of_the_path": ["Pb -0.08 -0.47 -0.94", "Hf -1.21 2.13 -0.98", "Se 1.11 0.47 2.04", "Se -1.87 -0.27 -2.94", "Se -1.01 3.58 1.15", "Se -3.26 3.10 -2.13", "Hf 2.93 -4.96 0.32", "Hf 1.21 -1.95 1.10", "Se 3.26 -3.01 2.15", "Se 1.02 -3.70 -0.99", "Hf 2.78 1.49 0.39", "Se 4.81 0.54 1.82", "Se 2.83 -0.68 -1.10", "Hf 1.02 4.86 -0.08", "Se 2.72 3.86 1.66", "Se 1.22 2.72 -1.66", "Hf 4.79 -1.70 0.34", "Se -4.47 -2.47 1.14", "Hf -4.83 1.74 -0.37", "Se -2.58 0.45 0.62", "Se -5.27 -0.43 -2.05", "Hf -0.86 -4.85 0.45", "Hf -3.18 -1.45 -1.08", "Se -0.85 -2.91 2.15", "Se -2.56 -3.96 -1.54"]}, "notes_on_the_results": {"doubts": ["The finer k-mesh moved r²SCAN+rVV10's binding energy from 2.13 to 1.85 eV, so it probably depends on the cell's size too. On that mesh the guest leaves a band partly filled, which at this coverage costs an energy that a lone atom wouldn't pay.", "The finer k-mesh moved r²SCAN+rVV10's barrier from 3.56 to 4.09 eV, so it probably depends on the cell's size too. On that mesh the guest leaves a band partly filled, which at this coverage costs an energy that a lone atom wouldn't pay."]}, "run_times": ["relaxation with r²SCAN+rVV10 in our DFT code (3 atoms): 8 s on 8 vCPUs (AMD EPYC).", "starting structures, relaxed by the learned potential PET-MAD-S 1.6 (48 atoms): 27 s on 4 vCPUs (AMD EPYC).", "r²SCAN+rVV10 relaxations in our DFT code, with searches for lower electronic states, 7 runs (48 to 49 atoms): 54 to 402 s each on 16 vCPUs (AMD EPYC, Intel Xeon).", "a search for resting places and paths, by the learned potential PET-MAD-S 1.6 (49 atoms): 355 s on 8 vCPUs (Intel Xeon).", "r²SCAN+rVV10 climbing elastic band in our DFT code, with a search for lower electronic states at its top (49 atoms): 5,016 s on 16 vCPUs (Intel Xeon).", "single points in our DFT code, with searches for lower electronic states, by r²SCAN+rVV10, rev-vdW-DF2, RPBE, 4 runs (1 to 49 atoms): 247 to 1,129 s each on 16 vCPUs (AMD EPYC).", "HSE06+rVV10 single point in our DFT code, started from r²SCAN+rVV10's, with searches for lower electronic states, 2 runs (49 atoms): 35 to 73 s each on one H100.", "single points in our DFT code, with searches for lower electronic states, by r²SCAN+rVV10 (48 atoms): 115 s on 16 vCPUs (Intel Xeon).", "HSE06+rVV10 single point in our DFT code, started from r²SCAN+rVV10's, with searches for lower electronic states, 2 runs (1 to 48 atoms): 20 to 27 s each on one H200.", "r²SCAN+rVV10 relaxation of the solid metal in our DFT code (1 atoms): 16 s on 8 vCPUs (AMD EPYC)."]}